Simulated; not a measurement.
{"material": "amorphous SiO₂/largely crystalline HfO₂ with an oxide layer of 75% V and 25% Sc", "family": "dipole layers between amorphous silica and largely crystalline hafnia", "design": {"dopant": "V", "codopant": "Sc", "share": 25}, "added_cations_1e14_per_cm2": {"Sc": 1.81, "V": 5.44}, "method": "Learned potentials made this structure. NEP89 quenched the two films, and PET-MAD relaxed them, and then, with every mass set to 25 u, melted the middle of the stack at 5000 K, held it at 3200 K for 4.5 ps, cooled it to 1400 K in 9 ps and then to 100 K, and relaxed it. r²SCAN at 500 eV (PAW, Γ point, dipole correction) then relaxed it for up to 12 steps, towards 0.12 eV/Å. Atoms tagged 0 stayed where the potentials put them, and those tagged 2 moved as one body. The undoped stacks' and crystalline oxides' values were calculated beforehand in the DFT code, with the same PAW files. A threshold shift is the vacuum step of a blank, which is the same stack with a layer of HfO₂, less this stack's.", "check_against_measurements": "This method missed its check: for six elements, differences between mean shifts were 0.32 V off, where 0.25 was allowed and predicting no change gives 0.44. That supports a large change's direction, and not its size. The other quantities are unchecked. Measured with Sc alone, in other stacks: −0.05 V for a whole film of its oxide, with fixed charge taken out (Adachi et al., ECS Transactions 11(4), 157, 2007). No measured shift was compared for V.", "limits": "There is no silicon channel, gate metal or fixed charge, and the layer was put at the interface by hand. The potentials have no explicit long-range electrostatics. PET-MAD's energies favour large dipoles more than r²SCAN's do, so it probably exaggerates differences between layers. The slab's free faces can set its gap. The melt's height is fixed by an assumed volume for each oxide, which the added thickness mostly repeats.", "note": "This is one small glass. Its step scatters from glass to glass by 0.6 to 1.2 V, depending on the layer, so only the mean of many is a prediction. A state's shares are as the DFT code divides it among the atoms, and another division would give other shares.", "zero_of_the_shifts": "The blank only adds HfO₂ to HfO₂, which should shift nothing, yet its vacuum step lies 0.26 ± 0.05 V from that of the stack with no layer, for an unknown cause. So the zero of these shifts is unsure by about that much, and those from the blank were mostly more negative than the measured ones. This layer's mean shift is negative from the blank and positive from the stack with no layer, so the calculation doesn't show which way it moves a threshold.", "threshold_shift_of_all_cells_V": {"mean": -0.127, "standard_error": 0.072, "cells": 121, "mean_from_the_stack_with_no_layer": 0.141}, "r2SCAN": {"vacuum_step_hafnia_less_silica_eV": -0.255, "slab_gap_eV": 1.692, "highest_filled_state_shares": {"O": 0.96, "Si": 0.0, "Hf": 0.04, "Sc": 0.0, "V": 0.0}, "lowest_empty_state_shares": {"O": 0.25, "Si": 0.03, "Hf": 0.0, "Sc": 0.0, "V": 0.72}, "threshold_shift_V": -0.629, "largest_force_left_eV_per_angstrom": 1.247, "dopants": {"Sc": {"effective_coordination_number": 4.25, "oxygen_bond_angstrom": 2.06, "share_of_its_oxygens_on_Si": 0.14, "share_of_its_oxygens_on_Hf": 0.43}, "V": {"effective_coordination_number": 3.76, "oxygen_bond_angstrom": 1.702, "share_of_its_oxygens_on_Si": 0.13, "share_of_its_oxygens_on_Hf": 0.61}}, "Si_O_Si_bridges": 44, "oxygens_on_one_Si": 8, "O_O_bonds": 0}, "structure_from_the_learned_potentials": {"cell_angstrom": [10.5, 10.5, 30.0], "elements": "O Si O O O O Si O O O Si O O Si O O Si Si Si O O Si O O O Si Si O Si O O O Si O O Si Si O O Si O Si O Si O O O O Si Si O O Si O O Si O O Si O O O O O O O Si O O O Si O O O Hf O O O O O Hf O O Hf O O Hf O O O Hf O O O Hf O O O Hf O Hf O O O O O O O O O O O Hf O O Hf Hf Hf O O Hf O O Hf Hf Hf Hf Hf Hf Hf O O O Hf Hf Hf O O O O O O Hf O O O Sc V O O O O O O V V O V V O O V O Sc O O O O O O", "tags": "01001000101100110111010010110011010010011000100000010010000101110110111111221222111211221221211221211122211212222211212222212122211111112111121211111111111111111111111111", "positions_angstrom": [[7.891, 5.193, 6.532], [9.3, 1.822, 10.623], [6.822, 0.282, 8.262], [1.609, 0.13, 8.212], [1.93, 1.415, 10.455], [0.536, 1.276, 6.09], [8.693, 3.921, 7.196], [8.406, 7.182, 8.233], [6.632, 7.22, 12.17], [0.491, 7.145, 8.125], [8.73, 4.706, 10.315], [7.794, 1.662, 10.076], [2.058, 3.404, 5.582], [9.74, 7.282, 9.172], [9.588, 6.119, 10.319], [7.047, 8.852, 10.108], [4.563, 2.6, 8.47], [2.355, 8.052, 11.669], [3.619, 2.059, 17.824], [7.21, 5.026, 10.844], [5.439, 8.671, 7.965], [9.984, 9.395, 11.387], [3.94, 5.146, 5.443], [1.858, 6.798, 5.852], [2.674, 7.69, 10.099], [4.308, 0.776, 6.142], [5.923, 5.899, 11.381], [0.932, 8.816, 11.917], [6.03, 9.64, 9.115], [7.02, 7.79, 6.059], [6.105, 9.778, 12.366], [3.978, 1.036, 12.108], [7.302, 1.797, 8.528], [9.869, 8.741, 9.897], [4.41, 7.724, 5.697], [0.564, 7.515, 6.529], [7.156, 8.703, 11.711], [9.622, 7.086, 5.901], [4.414, 2.258, 5.393], [3.21, 2.089, 11.132], [9.816, 0.535, 11.515], [1.221, 1.483, 9.014], [6.127, 2.892, 8.568], [3.434, 6.524, 6.179], [2.756, 5.181, 10.139], [3.928, 3.719, 7.516], [5.436, 10.142, 5.784], [4.317, 1.161, 7.733], [8.194, 6.815, 6.653], [3.628, 3.622, 5.927], [8.135, 2.38, 7.244], [7.493, 7.384, 16.246], [0.884, 2.815, 6.511], [3.536, 6.479, 7.789], [10.151, 1.602, 9.267], [1.424, 10.497, 6.59], [8.848, 4.271, 8.757], [2.868, 0.084, 5.854], [5.616, 8.594, 6.348], [9.366, 3.391, 11.109], [0.703, 9.109, 6.272], [1.235, 5.35, 17.983], [2.813, 3.178, 12.252], [4.849, 10.184, 10.105], [10.112, 3.799, 6.423], [4.087, 2.719, 9.985], [3.549, 6.47, 9.417], [1.507, 2.741, 8.027], [5.053, 6.411, 10.066], [8.676, 8.867, 12.226], [4.651, 10.087, 11.723], [4.941, 5.335, 12.521], [10.168, 3.73, 14.003], [4.882, 8.968, 19.956], [10.15, 0.734, 23.078], [8.403, 10.118, 22.791], [4.922, 1.225, 18.405], [6.651, 9.796, 24.602], [8.402, 7.394, 22.598], [8.398, 2.144, 22.591], [5.564, 4.959, 17.331], [9.399, 3.516, 19.239], [3.22, 2.048, 16.251], [4.9, 8.648, 24.18], [8.449, 6.969, 18.801], [10.135, 8.097, 16.957], [1.399, 8.65, 24.183], [1.399, 4.871, 22.793], [5.09, 9.633, 16.783], [4.9, 10.118, 22.788], [8.399, 3.395, 24.177], [7.266, 3.632, 20.706], [8.401, 4.869, 22.791], [1.734, 3.887, 20.224], [8.63, 3.2, 17.432], [3.151, 2.103, 24.547], [3.155, 7.354, 24.556], [7.76, 2.599, 13.584], [6.65, 5.983, 23.082], [3.1, 0.861, 20.966], [6.631, 0.503, 17.14], [7.29, 4.608, 18.195], [4.898, 4.87, 22.792], [6.647, 7.355, 24.55], [6.649, 2.103, 24.545], [1.763, 7.586, 18.978], [3.204, 6.026, 16.332], [4.896, 7.395, 22.596], [3.214, 6.138, 20.914], [4.898, 2.144, 22.591], [10.146, 2.102, 24.55], [1.399, 10.119, 22.79], [3.15, 0.734, 23.076], [1.397, 7.397, 22.601], [10.157, 1.229, 20.825], [8.286, 2.035, 20.42], [8.401, 8.647, 24.182], [1.494, 7.27, 17.111], [3.149, 9.796, 24.603], [1.396, 2.146, 22.593], [4.898, 3.395, 24.177], [10.152, 9.794, 24.606], [10.147, 7.352, 24.559], [1.396, 5.842, 20.02], [10.149, 5.985, 23.085], [2.252, 4.278, 16.607], [1.398, 3.397, 24.179], [6.652, 0.732, 23.075], [3.149, 5.985, 23.084], [8.226, 5.238, 20.074], [5.139, 2.551, 14.064], [9.114, 1.696, 15.821], [6.716, 0.745, 20.902], [3.249, 2.029, 14.234], [4.904, 7.044, 20.363], [4.888, 0.316, 20.328], [6.649, 4.543, 24.605], [6.629, 6.215, 20.912], [5.088, 6.382, 18.499], [0.692, 5.935, 15.426], [5.719, 5.38, 15.35], [10.149, 4.542, 24.607], [1.468, 2.037, 20.448], [3.148, 4.543, 24.607], [2.565, 6.663, 12.576], [3.959, 3.71, 17.833], [3.962, 5.871, 14.409], [9.739, 5.274, 14.793], [6.768, 0.462, 15.144], [0.488, 3.16, 16.535], [10.062, 5.82, 20.846], [3.566, 8.994, 12.146], [8.793, 4.774, 16.075], [4.893, 7.809, 14.585], [6.692, 2.147, 14.68], [10.469, 2.376, 15.083], [8.734, 6.276, 13.88], [4.122, 9.159, 15.483], [2.364, 4.965, 11.83], [2.293, 1.706, 18.61], [6.684, 2.726, 16.434], [8.502, 7.996, 17.492], [2.613, 8.666, 16.085], [6.841, 6.815, 14.535], [2.825, 4.101, 14.619], [3.822, 0.024, 14.518], [7.788, 9.537, 17.816], [7.838, 1.583, 18.434], [1.195, 1.46, 14.349], [0.817, 4.888, 11.881]]}, "structure_after_r2SCAN": {"cell_angstrom": [10.5, 10.5, 30.0], "elements": "O Si O O O O Si O O O Si O O Si O O Si Si Si O O Si O O O Si Si O Si O O O Si O O Si Si O O Si O Si O Si O O O O Si Si O O Si O O Si O O Si O O O O O O O Si O O O Si O O O Hf O O O O O Hf O O Hf O O Hf O O O Hf O O O Hf O O O Hf O Hf O O O O O O O O O O O Hf O O Hf Hf Hf O O Hf O O Hf Hf Hf Hf Hf Hf Hf O O O Hf Hf Hf O O O O O O Hf O O O Sc V O O O O O O V V O V V O O V O Sc O O O O O O", "tags": "01001000101100110111010010110011010010011000100000010010000101110110111111221222111211221221211221211122211212222211212222212122211111112111121211111111111111111111111111", "positions_angstrom": [[7.891, 5.193, 6.532], [9.306, 1.825, 10.603], [6.822, 0.282, 8.262], [1.609, 0.13, 8.212], [1.936, 1.506, 10.475], [0.536, 1.276, 6.09], [8.693, 3.921, 7.196], [8.406, 7.182, 8.233], [6.86, 7.176, 12.058], [0.491, 7.145, 8.125], [8.737, 4.7, 10.317], [7.797, 1.655, 10.067], [2.058, 3.404, 5.582], [9.74, 7.282, 9.172], [9.552, 6.14, 10.322], [7.134, 8.847, 10.02], [4.563, 2.6, 8.47], [2.419, 8.121, 11.549], [4.85, 2.026, 17.614], [7.204, 4.956, 10.813], [5.439, 8.671, 7.965], [10.057, 9.427, 11.335], [3.94, 5.146, 5.443], [1.858, 6.798, 5.852], [2.788, 7.811, 9.98], [4.308, 0.776, 6.142], [5.996, 5.929, 11.351], [1.035, 8.94, 11.812], [6.03, 9.64, 9.115], [7.02, 7.79, 6.059], [6.279, 9.766, 12.278], [4.092, 1.1, 12.125], [7.302, 1.797, 8.528], [9.906, 8.757, 9.854], [4.41, 7.724, 5.697], [0.564, 7.515, 6.529], [7.277, 8.684, 11.615], [9.622, 7.086, 5.901], [4.414, 2.258, 5.393], [3.236, 2.146, 11.191], [9.836, 0.552, 11.487], [1.221, 1.483, 9.014], [6.127, 2.892, 8.568], [3.434, 6.524, 6.179], [2.914, 5.226, 10.024], [3.928, 3.719, 7.516], [5.436, 10.142, 5.784], [4.317, 1.161, 7.733], [8.194, 6.815, 6.653], [3.628, 3.622, 5.927], [8.135, 2.38, 7.244], [8.289, 7.318, 16.12], [0.884, 2.815, 6.511], [3.536, 6.479, 7.789], [10.143, 1.59, 9.235], [1.424, 10.497, 6.59], [8.848, 4.271, 8.757], [2.868, 0.084, 5.854], [5.616, 8.594, 6.348], [9.344, 3.376, 11.1], [0.703, 9.109, 6.272], [1.758, 5.645, 17.889], [2.994, 3.349, 12.239], [4.904, 10.165, 10.166], [10.112, 3.799, 6.423], [4.103, 2.684, 9.979], [3.656, 6.55, 9.396], [1.507, 2.741, 8.027], [5.166, 6.506, 10.037], [8.782, 8.854, 12.177], [4.752, 10.102, 11.832], [5.017, 5.427, 12.508], [11.216, 3.833, 13.927], [5.988, 9.062, 19.704], [11.271, 0.958, 22.833], [9.524, 10.342, 22.546], [6.063, 1.22, 18.357], [7.772, 10.02, 24.358], [9.522, 7.618, 22.354], [9.519, 2.369, 22.346], [6.724, 4.921, 17.212], [10.517, 3.628, 19.114], [4.914, 1.465, 16.137], [6.02, 8.873, 23.935], [9.363, 7.232, 18.684], [10.957, 8.182, 16.7], [2.52, 8.874, 23.939], [2.52, 5.096, 22.548], [6.268, 9.637, 16.381], [6.02, 10.343, 22.543], [9.52, 3.62, 23.932], [8.344, 3.763, 20.5], [9.521, 5.094, 22.546], [2.915, 4.128, 19.537], [9.73, 3.367, 17.32], [4.272, 2.327, 24.302], [4.275, 7.579, 24.311], [8.436, 3.404, 13.703], [7.771, 6.207, 22.837], [4.189, 1.117, 20.655], [7.612, 0.717, 16.834], [8.466, 4.798, 18.09], [6.018, 5.095, 22.547], [7.767, 7.579, 24.306], [7.77, 2.328, 24.3], [2.796, 7.767, 18.763], [3.835, 5.968, 16.39], [6.017, 7.62, 22.351], [4.302, 6.306, 20.708], [6.018, 2.369, 22.346], [11.267, 2.326, 24.305], [2.52, 10.344, 22.546], [4.27, 0.958, 22.831], [2.517, 7.622, 22.356], [11.329, 1.431, 20.578], [9.384, 2.175, 20.211], [9.522, 8.872, 23.937], [2.329, 7.394, 16.914], [4.269, 10.02, 24.359], [2.517, 2.371, 22.349], [6.019, 3.62, 23.932], [11.272, 10.019, 24.362], [11.268, 7.577, 24.314], [2.446, 6.167, 19.884], [11.27, 6.21, 22.84], [3.051, 4.252, 17.252], [2.519, 3.622, 23.934], [7.772, 0.957, 22.831], [4.269, 6.21, 22.839], [9.3, 5.393, 19.92], [5.814, 2.82, 13.779], [10.03, 1.899, 15.583], [7.844, 0.877, 20.689], [4.153, 1.868, 14.352], [5.994, 7.154, 20.128], [6.011, 0.362, 20.259], [7.77, 4.768, 24.36], [7.719, 6.374, 20.702], [6.051, 6.324, 18.334], [1.435, 6.306, 15.008], [6.51, 5.243, 15.22], [11.27, 4.767, 24.362], [2.593, 2.284, 20.195], [4.268, 4.768, 24.362], [2.416, 6.672, 12.297], [5.146, 3.661, 17.678], [4.611, 5.467, 14.572], [10.579, 5.446, 14.54], [7.66, 0.975, 14.829], [1.327, 3.256, 16.639], [11.143, 6.014, 20.668], [3.64, 8.981, 12.14], [9.785, 4.93, 15.919], [5.611, 7.647, 14.54], [7.354, 2.658, 14.564], [11.472, 2.536, 15.054], [9.42, 6.351, 13.656], [5.062, 9.119, 15.312], [2.378, 4.988, 11.665], [3.347, 2.005, 18.138], [7.532, 2.987, 16.368], [9.351, 8.092, 17.269], [3.595, 8.778, 16.087], [7.566, 6.779, 14.41], [3.607, 3.708, 15.209], [4.67, -0.149, 14.15], [8.76, 9.712, 17.426], [8.887, 1.733, 18.194], [2.11, 1.416, 14.483], [0.858, 4.725, 11.478]]}, "run_times": ["melt and quench of 2 cells with the learned potential PET-MAD, 64 runs (170 atoms): 3,135 to 6,532 s each on 4 vCPUs (AMD EPYC).", "r²SCAN relaxation, 127 runs (170 atoms): 95 to 1,466 s each on 16 vCPUs (AMD EPYC, Intel Xeon).", "HSE06 single point, 4 runs (170 atoms): 606 to 835 s each on 16 vCPUs (AMD EPYC)."]}